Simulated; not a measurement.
{"material": "amorphous SiO₂/largely crystalline HfO₂ with an oxide layer of 50% Ga and 50% Mo", "family": "dipole layers between amorphous silica and largely crystalline hafnia", "design": {"dopant": "Ga", "codopant": "Mo", "share": 50}, "added_cations_1e14_per_cm2": {"Ga": 3.63, "Mo": 3.63}, "method": "Learned potentials made this structure. NEP89 quenched the two films, and PET-MAD relaxed them, and then, with every mass set to 25 u, melted the middle of the stack at 5000 K, held it at 3200 K for 4.5 ps, cooled it to 1400 K in 9 ps and then to 100 K, and relaxed it. r²SCAN at 500 eV (PAW, Γ point, dipole correction) then relaxed it for up to 12 steps, towards 0.12 eV/Å. Atoms tagged 0 stayed where the potentials put them, and those tagged 2 moved as one body. The undoped stacks' and crystalline oxides' values were calculated beforehand in the DFT code, with the same PAW files. A threshold shift is the vacuum step of a blank, which is the same stack with a layer of HfO₂, less this stack's.", "check_against_measurements": "This method missed its check: for six elements, differences between mean shifts were 0.32 V off, where 0.25 was allowed and predicting no change gives 0.44. That supports a large change's direction, and not its size. The other quantities are unchecked. No measured shift was compared for Ga. No measured shift was compared for Mo.", "limits": "There is no silicon channel, gate metal or fixed charge, and the layer was put at the interface by hand. The potentials have no explicit long-range electrostatics. PET-MAD's energies favour large dipoles more than r²SCAN's do, so it probably exaggerates differences between layers. The slab's free faces can set its gap. The melt's height is fixed by an assumed volume for each oxide, which the added thickness mostly repeats.", "note": "This is one small glass. Its step scatters from glass to glass by 0.6 to 1.2 V, depending on the layer, so only the mean of many is a prediction. A state's shares are as the DFT code divides it among the atoms, and another division would give other shares.", "zero_of_the_shifts": "The blank only adds HfO₂ to HfO₂, which should shift nothing, yet its vacuum step lies 0.26 ± 0.05 V from that of the stack with no layer, for an unknown cause. So the zero of these shifts is unsure by about that much, and those from the blank were mostly more negative than the measured ones.", "threshold_shift_of_all_cells_V": {"mean": -0.004, "standard_error": 0.075, "cells": 128, "mean_from_the_stack_with_no_layer": 0.261}, "r2SCAN": {"vacuum_step_hafnia_less_silica_eV": -1.733, "slab_gap_eV": 2.368, "highest_filled_state_shares": {"O": 0.92, "Si": 0.01, "Hf": 0.0, "Ga": 0.05, "Mo": 0.02}, "lowest_empty_state_shares": {"O": 0.39, "Si": 0.0, "Hf": 0.03, "Ga": 0.01, "Mo": 0.57}, "threshold_shift_V": 0.466, "largest_force_left_eV_per_angstrom": 0.08, "dopants": {"Ga": {"effective_coordination_number": 3.63, "oxygen_bond_angstrom": 1.821, "share_of_its_oxygens_on_Si": 0.38, "share_of_its_oxygens_on_Hf": 0.31}, "Mo": {"effective_coordination_number": 3.85, "oxygen_bond_angstrom": 1.771, "share_of_its_oxygens_on_Si": 0.07, "share_of_its_oxygens_on_Hf": 0.47}}, "Si_O_Si_bridges": 45, "oxygens_on_one_Si": 6, "O_O_bonds": 0}, "structure_from_the_learned_potentials": {"cell_angstrom": [10.5, 10.5, 30.0], "elements": "O O Si O O O O O O Si Si O Si Si Si O O O Si O O O Si O O O Si Si O O Si O O O Si O Si O O Si O O O O O Si O Si O Si Si O O Si Si Si O O O O O Si O O O O Si Si O O O O Hf O O Hf Hf O O Hf O O O Hf O O O O O O O O O Hf O O O Hf Hf O O Hf O Hf O O Hf O Hf O Hf O O O Hf O Hf Hf O O O O O Hf Hf O Hf Hf Hf Hf O O O O O O Hf O O O O Hf O O Ga O O O O O Mo Mo O O O Ga O Mo O Ga Mo O O O Ga O O O O O", "tags": "01111011100000101111101111100001011011100010001001100011011011101101010121122121111122211211222211222111122221212111122222112112111111221122222211111111111111111111111111", "positions_angstrom": [[4.499, 5.243, 8.199], [2.03, 3.03, 9.888], [5.611, 7.017, 13.99], [0.774, 2.223, 18.523], [1.683, 0.022, 11.544], [5.368, 9.921, 8.029], [5.775, 8.649, 13.894], [9.277, 10.279, 10.589], [8.193, 7.852, 10.297], [0.792, 3.009, 8.85], [7.914, 2.068, 6.575], [8.447, 5.785, 8.709], [2.76, 0.124, 5.835], [0.438, 2.083, 6.065], [7.388, 6.677, 9.582], [2.792, 8.955, 5.422], [1.901, 6.15, 12.076], [8.63, 8.611, 12.722], [0.664, 7.117, 12.458], [0.171, 8.03, 11.185], [1.091, 8.028, 13.694], [0.823, 3.657, 5.68], [3.246, 10.45, 11.123], [6.034, 1.058, 10.0], [6.512, 0.135, 12.327], [8.024, 2.062, 11.204], [2.864, 2.843, 11.247], [3.788, 9.513, 8.223], [1.086, 4.467, 8.131], [6.609, 2.054, 5.57], [2.963, 7.455, 6.252], [6.064, 7.324, 8.804], [4.731, 3.863, 5.945], [6.384, 5.579, 10.33], [5.084, 6.144, 9.435], [4.02, 1.155, 5.417], [3.471, 5.832, 11.836], [1.404, 0.343, 14.161], [3.986, 9.745, 12.394], [8.201, 5.135, 7.252], [9.337, 1.757, 5.822], [6.716, 5.608, 6.683], [10.171, 1.422, 12.376], [8.079, 3.522, 7.28], [2.84, 0.066, 7.454], [6.01, 0.874, 8.445], [4.465, 6.399, 12.993], [5.057, 2.26, 6.103], [9.622, 5.495, 6.482], [9.441, 1.393, 10.926], [6.544, 1.518, 11.457], [3.342, 8.028, 7.73], [1.396, 0.926, 5.375], [5.08, 5.308, 6.67], [1.181, 1.033, 12.735], [8.575, 7.195, 13.548], [7.493, 1.018, 7.766], [3.728, 1.492, 10.946], [7.107, 6.5, 13.525], [1.676, 6.366, 6.269], [3.884, 6.528, 10.424], [5.329, 10.078, 13.297], [10.099, 2.403, 9.816], [4.261, 6.503, 5.872], [3.455, 9.59, 9.8], [9.798, 6.302, 12.928], [0.707, 5.04, 6.619], [9.208, 8.763, 11.186], [0.707, 1.94, 7.647], [3.606, 4.224, 11.623], [5.08, 1.998, 7.716], [5.734, 2.679, 12.192], [9.068, 4.743, 23.086], [1.594, 9.7, 17.116], [7.36, 10.344, 18.939], [3.816, 2.157, 24.192], [7.316, 2.158, 24.194], [2.098, 5.029, 20.936], [5.565, 6.106, 24.567], [2.094, 9.022, 19.127], [2.013, 10.238, 20.891], [5.63, 10.295, 20.91], [9.15, 7.519, 20.839], [9.06, 8.958, 19.438], [0.312, 8.88, 22.81], [9.069, 3.301, 24.616], [3.816, 8.879, 22.807], [2.12, 1.77, 16.247], [7.334, 7.881, 19.156], [3.82, 6.158, 22.608], [2.352, 4.331, 17.111], [9.197, 2.37, 20.402], [7.31, 8.878, 22.809], [9.061, 9.992, 23.093], [7.314, 6.159, 22.608], [9.062, 0.858, 24.566], [2.084, 7.523, 20.494], [0.31, 6.314, 20.461], [5.564, 9.996, 23.096], [7.321, 3.629, 22.8], [2.065, 3.299, 24.609], [0.373, 1.227, 20.538], [2.054, 2.34, 20.742], [5.526, 3.727, 19.29], [5.418, 7.549, 20.676], [0.317, 6.16, 22.607], [5.569, 4.746, 23.085], [5.565, 0.861, 24.572], [0.313, 7.402, 24.196], [9.052, 10.338, 20.968], [3.815, 7.404, 24.196], [8.708, 3.477, 16.946], [9.06, 8.547, 24.621], [5.554, 5.026, 20.978], [8.909, 3.949, 19.044], [4.982, 0.764, 14.339], [7.285, 6.41, 20.538], [0.315, 2.156, 24.19], [2.064, 6.104, 24.563], [3.819, 3.628, 22.798], [2.064, 0.857, 24.563], [0.312, 0.909, 22.607], [7.134, 1.029, 16.342], [7.348, 1.222, 20.462], [7.311, 7.403, 24.197], [3.822, 7.794, 18.446], [2.199, 3.788, 19.203], [2.064, 9.991, 23.091], [5.534, 9.007, 19.275], [3.798, 6.369, 20.487], [3.785, 10.228, 19.078], [5.594, 2.298, 20.765], [3.878, 5.03, 19.043], [7.198, 5.051, 19.052], [3.822, 0.909, 22.609], [2.064, 8.546, 24.619], [3.824, 1.169, 20.5], [9.009, 5.043, 20.887], [7.312, 0.909, 22.61], [0.317, 3.629, 22.796], [5.562, 8.55, 24.625], [2.068, 4.743, 23.085], [9.065, 6.106, 24.565], [5.567, 3.303, 24.611], [7.385, 9.898, 17.053], [3.953, 3.56, 14.663], [5.821, 9.022, 17.201], [0.928, 6.955, 16.318], [0.342, 4.766, 19.122], [1.101, 4.062, 14.69], [0.833, 0.825, 17.216], [2.4, 3.478, 15.577], [0.202, 7.752, 18.794], [0.256, 10.362, 19.012], [8.979, 8.999, 17.272], [5.272, 2.512, 13.899], [6.858, 3.19, 14.74], [7.141, 2.82, 16.436], [8.915, 7.432, 15.142], [2.128, 9.222, 14.456], [9.829, 7.276, 16.748], [5.251, 6.646, 15.524], [3.835, 2.507, 18.955], [9.91, 0.866, 16.338], [4.446, 7.91, 16.561], [3.482, 8.941, 15.481], [9.15, 5.907, 17.522], [2.033, 2.424, 12.593], [7.26, 2.535, 18.868], [5.707, 3.57, 17.139]]}, "structure_after_r2SCAN": {"cell_angstrom": [10.5, 10.5, 30.0], "elements": "O O Si O O O O O O Si Si O Si Si Si O O O Si O O O Si O O O Si Si O O Si O O O Si O Si O O Si O O O O O Si O Si O Si Si O O Si Si Si O O O O O Si O O O O Si Si O O O O Hf O O Hf Hf O O Hf O O O Hf O O O O O O O O O Hf O O O Hf Hf O O Hf O Hf O O Hf O Hf O Hf O O O Hf O Hf Hf O O O O O Hf Hf O Hf Hf Hf Hf O O O O O O Hf O O O O Hf O O Ga O O O O O Mo Mo O O O Ga O Mo O Ga Mo O O O Ga O O O O O", "tags": "01111011100000101111101111100001011011100010001001100011011011101101010121122121111122211211222211222111122221212111122222112112111111221122222211111111111111111111111111", "positions_angstrom": [[4.499, 5.243, 8.199], [2.038, 3.013, 9.886], [5.575, 7.107, 13.995], [0.898, 2.555, 18.475], [1.613, 0.145, 11.485], [5.368, 9.921, 8.029], [5.715, 8.733, 13.856], [9.239, 10.319, 10.555], [8.18, 7.862, 10.293], [0.792, 3.009, 8.85], [7.914, 2.068, 6.575], [8.447, 5.785, 8.709], [2.76, 0.124, 5.835], [0.438, 2.083, 6.065], [7.39, 6.679, 9.571], [2.792, 8.955, 5.422], [1.873, 6.209, 11.966], [8.597, 8.697, 12.696], [0.671, 7.182, 12.435], [0.148, 8.098, 11.175], [1.206, 8.085, 13.63], [0.823, 3.657, 5.68], [3.186, 10.518, 11.136], [5.97, 1.137, 9.983], [6.386, 0.177, 12.253], [7.982, 2.086, 11.164], [2.832, 2.902, 11.277], [3.788, 9.513, 8.223], [1.086, 4.467, 8.131], [6.609, 2.054, 5.57], [2.963, 7.455, 6.252], [6.071, 7.326, 8.79], [4.731, 3.863, 5.945], [6.39, 5.582, 10.323], [5.096, 6.145, 9.427], [4.02, 1.155, 5.417], [3.452, 5.891, 11.824], [1.372, 0.384, 14.116], [3.818, 9.834, 12.517], [8.201, 5.135, 7.252], [9.337, 1.757, 5.822], [6.716, 5.608, 6.683], [10.093, 1.463, 12.377], [8.079, 3.522, 7.28], [2.84, 0.066, 7.454], [6.01, 0.874, 8.445], [4.418, 6.462, 13.016], [5.057, 2.26, 6.103], [9.622, 5.495, 6.482], [9.403, 1.429, 10.905], [6.493, 1.587, 11.43], [3.342, 8.028, 7.73], [1.396, 0.926, 5.375], [5.08, 5.308, 6.67], [1.114, 1.117, 12.723], [8.553, 7.294, 13.538], [7.493, 1.018, 7.766], [3.725, 1.548, 11.063], [7.081, 6.6, 13.54], [1.676, 6.366, 6.269], [3.918, 6.57, 10.422], [5.266, 10.171, 13.304], [10.09, 2.432, 9.815], [4.261, 6.503, 5.872], [3.472, 9.65, 9.825], [9.792, 6.407, 12.952], [0.707, 5.04, 6.619], [9.182, 8.809, 11.158], [0.707, 1.94, 7.647], [3.584, 4.279, 11.643], [5.08, 1.998, 7.716], [5.766, 2.773, 12.213], [9.147, 5.144, 23.092], [1.749, 10.219, 17.141], [7.443, 10.696, 18.93], [3.895, 2.557, 24.198], [7.395, 2.558, 24.2], [2.185, 5.416, 20.943], [5.644, 6.506, 24.573], [2.155, 9.41, 19.13], [2.084, 10.622, 20.892], [5.726, 10.673, 20.909], [9.238, 7.894, 20.864], [9.15, 9.31, 19.453], [0.391, 9.28, 22.816], [9.148, 3.702, 24.622], [3.895, 9.28, 22.813], [1.644, 2.316, 15.87], [7.412, 8.243, 19.195], [3.899, 6.558, 22.614], [2.449, 4.597, 17.09], [9.288, 2.734, 20.363], [7.389, 9.279, 22.815], [9.14, 10.392, 23.099], [7.393, 6.56, 22.614], [9.14, 1.258, 24.572], [2.162, 7.915, 20.509], [0.398, 6.689, 20.457], [5.643, 10.396, 23.102], [7.4, 4.03, 22.806], [2.144, 3.699, 24.616], [0.452, 1.585, 20.526], [2.125, 2.717, 20.731], [5.603, 4.103, 19.293], [5.483, 7.93, 20.697], [0.395, 6.56, 22.613], [5.648, 5.146, 23.091], [5.644, 1.261, 24.578], [0.392, 7.803, 24.202], [9.119, 10.711, 20.978], [3.894, 7.804, 24.202], [8.778, 3.789, 16.942], [9.139, 8.948, 24.627], [5.626, 5.409, 20.982], [8.983, 4.332, 19.023], [5.03, 0.868, 14.356], [7.36, 6.778, 20.551], [0.393, 2.557, 24.196], [2.143, 6.504, 24.569], [3.897, 4.028, 22.804], [2.143, 1.257, 24.569], [0.391, 1.309, 22.613], [7.025, 1.356, 16.423], [7.43, 1.586, 20.45], [7.39, 7.804, 24.203], [3.895, 8.14, 18.478], [2.288, 4.15, 19.197], [2.143, 10.391, 23.097], [5.602, 9.355, 19.278], [3.864, 6.753, 20.48], [3.873, 10.583, 19.109], [5.684, 2.676, 20.769], [3.948, 5.395, 19.043], [7.268, 5.419, 19.065], [3.901, 1.309, 22.615], [2.143, 8.947, 24.625], [3.914, 1.544, 20.502], [9.084, 5.42, 20.881], [7.391, 1.31, 22.616], [0.395, 4.029, 22.802], [5.64, 8.951, 24.631], [2.147, 5.143, 23.091], [9.144, 6.506, 24.571], [5.646, 3.704, 24.617], [7.44, 10.232, 17.062], [4.067, 3.652, 14.712], [5.901, 9.287, 17.196], [0.941, 7.372, 16.335], [0.432, 5.104, 19.146], [1.502, 4.915, 14.508], [0.817, 1.23, 17.144], [2.461, 3.925, 15.466], [0.285, 8.107, 18.821], [0.301, 10.705, 19.015], [8.99, 9.244, 17.273], [5.383, 2.611, 13.939], [6.91, 3.414, 14.754], [7.186, 3.143, 16.479], [8.891, 7.596, 15.125], [2.28, 9.331, 14.262], [9.815, 7.575, 16.72], [5.223, 6.815, 15.548], [3.926, 2.863, 18.958], [9.764, 1.055, 16.516], [4.522, 8.175, 16.563], [3.442, 9.121, 15.528], [9.233, 6.212, 17.592], [1.939, 2.532, 12.603], [7.331, 2.898, 18.856], [5.788, 3.981, 17.151]]}, "run_times": ["melt and quench of 2 cells with the learned potential PET-MAD, 64 runs (170 atoms): 2,516 to 6,238 s each on 4 vCPUs (AMD EPYC, Intel Xeon).", "r²SCAN relaxation, 128 runs (170 atoms): 104 to 777 s each on 16 vCPUs (AMD EPYC, Intel Xeon).", "HSE06 single point, 4 runs (170 atoms): 717 to 987 s each on 16 vCPUs (AMD EPYC, Intel Xeon)."]}